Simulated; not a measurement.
{"formula": "PbAmF7", "space_group": "P2_1", "property": "refractive index and optical absorption", "method": {"name": "r²SCAN by independent particles, moved to HSE06's gap, without excitons, local fields, phonons or spin–orbit coupling", "program": "dft", "known_error": "In our test on PbTe, whose gap spin–orbit coupling nearly closes, this method falsely made it a solar cell of 28% efficiency."}, "notes": ["Spin–orbit coupling, which is left out, splits a partly filled f shell, and may change the gap and this spectrum markedly.", "The onsets share the error of HSE06's gap. We have no test on such magnets, and in our tests on four magnetic dioxides of actinides HSE06 missed the measured gap by 0.3 eV on average.", "The remaining notes are on the crystal's structure and ground state.", "Nearly all the compounds of Am from which the hull is built are copies of like elements' compounds, so a missing competing phase is likelier than usual.", "A partly filled 5f shell has several states in r²SCAN, and a calculation can end in one that is up to 0.1 eV per atom above the lowest, with another gap and another ranking of the magnetic orders. In our tests against measurement, r²SCAN bound trivalent americium too weakly, by about 0.8 eV for each Am atom, and tetravalent by 0.4. So it can make americium divalent where it really isn't.", "The ground state's moments on americium are the spins alone, without the orbital moments that spin–orbit coupling brings. In trivalent americium, the usual kind, the orbital moment cancels the spin, so americium may really have no moment.", "r²SCAN puts the filled 5f levels of americium too high and the empty ones too low, so the real gap may be much wider than r²SCAN's, as it was by 1.5 to 2 eV in our tests of three dioxides.", "The ground state's band edges weren't searched for again with spin–orbit coupling, so its gap with that may be too wide. The ground state's two gaps alone don't show whether spin–orbit coupling has inverted the bands.", "With spin–orbit coupling a gap in r²SCAN is usually too narrow, unless the bands are inverted, so it needn't be nearer the real one than the gap without.", "r²SCAN can choose the wrong magnetic order, or give one to a crystal that really has none."], "caution": "Some of these results are doubtful; see the notes after them.", "values": {"refractive_index_at_long_wavelengths": 1.76, "electronic_permittivity": 3.1, "refractive_index_at_589_nm": 2.34, "refractive_index_at_589_nm_by_polarisation": {"nearly perpendicular to the bc plane": 2.08, "along b": 2.44, "at 9° from c": 2.48}, "birefringence_at_long_wavelengths": 0.046, "birefringence_at_589_nm": 0.402, "abbe_number": null, "onset_of_direct_absorption_at_1_per_μm_eV": 1.99, "onset_above_band_gap_eV": 0.03, "onset_of_direct_absorption_at_10_per_μm_eV": 2.18, "direct_absorption_at_589_nm_per_μm": 3.2, "efficiency_of_an_ideal_solar_cell_0.5_μm_thick_by_direct_absorption_percent": 22.2}, "structure": {"cell": {"a": 6.263, "b": 5.85, "c": 8.455, "beta": 102.03}, "sites": [["Pb", "2a", 0.1886, 0, 0.2714], ["Am", "2a", 0.344, 0.991, 0.81], ["F", "2a", 0.031, 0.2277, 0.735], ["F", "2a", 0.0842, 0.7052, 0.7349], ["F", "2a", 0.1274, 0.9872, 0.0204], ["F", "2a", 0.2429, 0.9861, 0.5217], ["F", "2a", 0.3711, 0.3031, 0.2893], ["F", "2a", 0.4632, 0.7938, 0.2847], ["F", "2a", 0.476, 0.6855, 0.9712]], "relaxed_in": "r²SCAN", "starting_structure": "a guess, made by putting other elements into another crystal's structure, with its cell estimated from like compounds, by learned potentials and a fit to DFT's volumes"}, "ground_state": {"method": "r²SCAN", "program": "dft", "energy_above_hull_meV_per_atom": 36, "magnetic_order": "antiferromagnetic"}, "notes_on_the_results": {"notes": ["Spin–orbit coupling takes much of r²SCAN's gap, so this spectrum, which lacks it, may be far from the real one.", "Every transition is moved up by 1.47 eV, which makes the least direct gap 1.96 eV, as in HSE06. That is also its band gap.", "The transition across r²SCAN's least direct gap is weak: its Kane energy 2|p|²/m is 0.07 eV, as a mean over polarisations. That is summed over the 2 transitions within about 0.03 eV of the lowest. No transition at that point up to 3.0 eV higher has a mean Kane energy of 1 eV.", "Some polarisation reaches 1 per μm at 1.97 eV, and at 2.11 eV all of them do, a spread of 0.14 eV. The first polarisation lies along b and the last along a, 90° apart.", "Up to 9 eV, the mean ε₂, smoothed by 0.1 eV, has peaks of 3.2 at 2.3 eV, 1.9 at 3.2 eV, 1.5 at 6.5 eV and 3.8 at 8.7 eV.", "Light of 589 nm lies above the direct gap, so the index there is the real part of a complex one, which we haven't tested and which can change fast with the wavelength. The mean index doesn't rise from 656 nm to 486, where it is 2.05 and 1.89, so it has no Abbe number.", "Sunlight (AM1.5G) offers 15.5 mA/cm² above the band gap of 1.96 eV, of which a film 500 nm thick on a mirror, with no reflection at its front, absorbs 14.5. With only the radiative loss of a perfect absorber with that gap, a film's efficiency would be 22.2%. That is as uncertain as the absorption near the edge.", "The shift exceeds the gap that it corrects, so the strength of the absorption near the edge is uncertain. Where that absorption is strong, the index is uncertain too, even at long wavelengths. In a magnet one shift for all transitions is crude, and those within an ion's own shell, which colour many such crystals, are missing. With Pb and Am, spin–orbit coupling could lower the edge by anything from almost nothing to about 1.2 eV, and no value from this spectrum is corrected for that. If p, d or f levels of Pb and Am form a band edge, spin–orbit coupling mixes them, which can brighten a weak or forbidden transition, though not one that parity forbids, and can shrink the spread between polarisations. r²SCAN misplaces the f levels of Am, so the transitions from or to them are unreliable."]}, "run_times": {"this_property": ["HSE06 single point with band energies, 2 runs (36 atoms, 12 k-points, bands at 6 k-points, spin-polarised): 15 min each on 32 vCPUs (Intel Xeon).", "PBEsol+U single point, 2 runs (36 atoms, 9 k-points, spin-polarised): 1.8 to 2.6 min each on 4 vCPUs (Intel Xeon).", "PBEsol+U search for the lowest filling of the orbitals (36 atoms, 9 k-points, spin-polarised, light settings): 7.0 min on 4 vCPUs (Intel Xeon).", "r²SCAN single point with independent-particle optics, 2 runs (36 atoms, 72 k-points, spin-polarised): 8.3 min (1 k-point for the optics, 91 empty bands) and 1.9 h (170 empty bands, k·p interpolation between the k-points) on 16 vCPUs (Intel Xeon).", "Together these used 50 vCPU-hours."]}}